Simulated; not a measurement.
{"formula": "CdZnSe2", "space_group": "P-4m2", "property": "shifts of the vibrations at Γ with pressure", "method": {"name": "harmonic modes at Γ, from force constants by displacements in r²SCAN+rVV10, in cells with 2% less and more volume, with the shape and atoms relaxed", "program": "The DFT code, with our own scripts for the modes and their slopes", "known_error": "In our tests on 14 insulators without moments, half of 62 measured slopes, all under 10 cm⁻¹ per GPa, were met within 0.4, and nine in ten within 1.1."}, "notes": ["A Grüneisen parameter is −d ln ν/d ln V, and a slope is that times the frequency over the bulk modulus, both at zero pressure and 0 K.", "In our tests, two codes' Grüneisen parameters differed by up to 0.15 for lines above 170 cm⁻¹, and mostly by up to 0.4 for those from 90 to 150, and none under 90 was compared. For a line near 90 cm⁻¹ that pressure softens fast, they were −5.9 and −4.4.", "Polar modes are taken at their transverse frequencies.", "The remaining notes are on the crystal's structure and ground state.", "The gap in r²SCAN+rVV10 is typically 20 to 30% too narrow, by our tests."], "structure": {"cell": {"a": 4.125, "c": 5.939}, "sites": [["Cd", "1a", 0, 0, 0], ["Zn", "1c", 0.5, 0.5, 0.5], ["Se", "2g", 0, 0.5, 0.2739]], "relaxed_in": "r²SCAN+rVV10", "starting_structure": "a calculated one from the Materials Project"}, "values": {"highest_mode_slope_cm-1_per_GPa": 7.3, "highest_mode_gruneisen_parameter": 2.17, "least_gruneisen_parameter_of_modes_from_50_cm-1": -2.4, "modes": [{"frequency_cm-1": 52, "symmetry": "E", "allowed_in": "Raman and infrared", "gruneisen_parameter": -2.4, "slope_cm-1_per_GPa": -2.1, "kinetic_energy_and_motion": "Cd 35%, Se 34%, Zn 32%"}, {"frequency_cm-1": 166, "symmetry": "B2", "allowed_in": "Raman and infrared", "gruneisen_parameter": 1.4, "slope_cm-1_per_GPa": 3.9, "kinetic_energy_and_motion": "Cd 65%, Zn 20%, Se 16%; stretches Cd–Se"}, {"frequency_cm-1": 179, "symmetry": "E", "allowed_in": "Raman and infrared", "gruneisen_parameter": 1.54, "slope_cm-1_per_GPa": 4.6, "kinetic_energy_and_motion": "Se 62%, Cd 30%; stretches Cd–Se"}, {"frequency_cm-1": 188, "symmetry": "A1", "allowed_in": "Raman", "gruneisen_parameter": 1.37, "slope_cm-1_per_GPa": 4.3, "kinetic_energy_and_motion": "Se 100%"}, {"frequency_cm-1": 196, "symmetry": "B2", "allowed_in": "Raman and infrared", "gruneisen_parameter": 1.55, "slope_cm-1_per_GPa": 5.0, "kinetic_energy_and_motion": "Zn 61%, Se 37%; stretches Zn–Se"}, {"frequency_cm-1": 203, "symmetry": "E", "allowed_in": "Raman and infrared", "gruneisen_parameter": 2.17, "slope_cm-1_per_GPa": 7.3, "kinetic_energy_and_motion": "Se 57%, Zn 41%; stretches Zn–Se"}], "bulk_modulus_GPa": 60, "percent_change_of_axes_for_1_percent_of_volume": {"a": 0.36, "c": 0.28}}, "ground_state": {"method": "r²SCAN+rVV10", "program": "dft", "energy_above_hull_meV_per_atom": 14, "magnetic_order": "none"}, "notes_on_the_results": {"notes": ["A separate calculation of its harmonic spectrum, by frozen waves, found no imaginary mode at its own wavevectors.", "The remaining notes are on the crystal's structure and ground state.", "Another structure of this formula, one built by analogy in space group I-42d, lies 10 meV per atom below the crystal."]}, "run_times": {"this_property": ["r²SCAN+rVV10 relaxation in a fixed cell, 5 runs (4 atoms, 392 k-points): from 10 s (1 step) to 16 s (3 steps) on 4 vCPUs (AMD EPYC), summing to 65 s.", "r²SCAN+rVV10 finite-difference Γ-point phonons with their ground state, 4 runs (4 atoms): from 19 s (216 k-points) to 61 s (864 k-points) on 16 vCPUs (AMD EPYC), summing to 2.9 min.", "Together these used 50 vCPU-minutes."]}}